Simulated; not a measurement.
{"formula": "TbMgSn", "space_group": "I4/mmm", "property": "optical response and colour of a metal", "method": {"name": "r²SCAN", "program": "our DFT code", "known_error": "In our tests on 21 metals, its reflectance near 633 nm missed the measured one by 4 percentage points in the median, but by 19 to 28 in copper, TiN and AuAl₂, and in an earlier test by 38 in VN."}, "notes": ["The spectrum is that of independent particles, without local fields or spin–orbit coupling. The free electrons' damping isn't calculated, but taken as 0.1 eV. The transitions between bands are smeared by 0.1 eV, and their lifetimes, which would smooth peaks and dips, are left out.", "A reflectance is a flat surface's at normal incidence, and the colour is that of its mirror reflection in daylight. They and ε are means over polarisations. The film is free-standing and has that mean ε, and the sunlight is AM1.5G. The sphere is far smaller than the wavelength, and a value for a range is a mean over photon energy. The dip is the lowest clear local minimum from 390 to 750 nm, and its place is only rough.", "The 4f electrons of Tb are held in the core, so every transition from or to them is missing.", "The lowest plasmon is taken as the first energy at which ε₁ rises through zero with an ε₂ under 2, or under 5 if that zero is sharp. The strongest peak of energy loss can lie far higher. Over 8 eV ε₁ often grazes zero, so the plasmon can be many eV wide, and another zero could have counted. Its energy hasn't been tested against measurement.", "The remaining notes are on the crystal's structure and ground state.", "Tb is calculated as trivalent, with its 4f electrons held in the core, so their moment and levels are left out. Its PAW file is pslibrary's, regenerated with an added f projector that was set by agreement with VASP.", "The ground state's values with spin–orbit coupling are our DFT code's without it, plus the changes that VASP finds in r²SCAN, since our DFT code can't add it with our PAW files that hold 4f electrons in the core."], "caution": "The crystal's structure or ground state is in some doubt; see the notes after the results.", "structure": {"cell": {"a": 4.398, "c": 15.897}, "sites": [["Tb", "4e", 0, 0, 0.166], ["Mg", "4c", 0, 0.5, 0], ["Sn", "4e", 0, 0, 0.3641]], "relaxed_in": "r²SCAN", "starting_structure": "a calculated one from the Materials Project"}, "values": {"unscreened_plasma_energy_of_free_electrons_eV": 3.16, "least_unscreened_plasma_energy_over_polarisations_eV": 2.13, "polarisation_of_plasmon_and_onset": "across c", "lowest_plasmon_eV": 13.59, "interband_onset_eV": null, "reflectance_percent": {"450 nm": 43, "550 nm": 45, "633 nm": 45, "650 nm": 44}, "permittivity_at_633_nm": {"ε1": 6.3, "ε2": 15}, "dip_in_reflectance": {"wavelength_nm": 460, "reflectance_percent": 42}, "interband_ε2": {"0.5 eV": 30, "0.75 eV": 26, "1 eV": 23, "1.25 eV": 19, "1.5 eV": 17, "2 eV": 16, "3 eV": 15, "5 eV": 7.7}, "colour_CIELAB": {"L*": 73, "a*": -1, "b*": 2, "C*": 2}, "sunlight_absorbed_by_an_opaque_piece_percent": 51, "daylight_through_a_10_nm_film_percent": 29, "width_of_hyperbolic_range_eV": 0.0, "absorption_of_a_small_sphere_in_water_um2_per_um3": {"400 to 700 nm": 14, "700 to 1350 nm": 7.2}, "mean_interband_ε2_from_800_to_2500_nm": 23}, "ground_state": {"method": "r²SCAN", "program": "our DFT code", "energy_above_hull_meV_per_atom": 0, "magnetic_order_without_4f_moments": "none"}, "notes_on_the_results": {"notes": ["The free electrons' plasma energy is 3.16 eV (3.6 across c and 2.1 along c). The plasmon is given for light polarised across c, where the crystal conducts best. That polarisation's ε₁ first rises through zero at 1.41 eV, but with an ε₂ of 13 that is too damped to count as a plasmon. The lowest zero that is sharp, or has little loss, is the plasmon at 13.59 eV.", "For light polarised across c, the ε₂ of the transitions between bands is already over 1 at 0.3 eV, the lowest energy that is looked at, so no onset is given. A clear window, in which it stays under 1 just above the plasmon, is looked for only where the plasmon lies under 5 eV.", "At 633 nm, depending on the polarisation, it reflects 44% across c and 46% along c, a contrast of 3 points by the unrounded values.", "The absorption of a small sphere of it in water has no strong, clear peak between 0.5 and 5 eV, but rises to 66 μm² per μm³ by 5 eV. The sphere's plasmon needs ε₁ near −3.5 and a small ε₂.", "From 0.36 eV to 1.40 eV, ε₁ is negative for one polarisation and positive for another, and that is the widest of several such stretches. But to count as hyperbolic it has to be larger in size than ε₂ in both, and no such range is 0.05 eV wide. Within that stretch it comes nearest at 0.56 eV, where ε is −16 + 39i across c and 10 + 25i along c.", "The remaining notes are on the crystal's structure and ground state.", "Learned potentials relaxed some other structures of this formula and put them higher, and DFT didn't calculate them, so one may still be lower."]}, "run_times": {"this_property": ["Our DFT code, r²SCAN single point with independent-particle optics (6 atoms, 400 k-points, 53 empty bands): 6.1 min on 4 vCPUs (AMD EPYC)."]}}